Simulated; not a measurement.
{"material": "amorphous Si₈₃Ca₁₇ oxynitride with 47% N", "family": "silicate glasses and oxynitrides", "design": {"base": "Si", "second": "Ca", "second_percent": 17, "third": null, "third_percent": 0, "fourth": null, "fourth_percent": 0, "nitrogen": 47}, "nominal_atomic_percent": {"Ca": 6.85, "N": 28.06, "O": 31.64, "Si": 33.44}, "method": "One cell of this glass, which learned potentials quenched from the melt and DFT then relaxed. One cell's values scatter about the glass's. Springs kept the hot anions from pairing. So fast a quench leaves more disorder than a real glass has, and the composition may really crystallise or unmix. VASP then calculated the cells in r²SCAN+rVV10 at one k-point, without spin. A cell counts as relaxed if no force is over 0.15 eV/Å. A learned potential proposes how the ions follow a strain or a field, and directions in which it slides are pinned. That can leave one cell's modulus a fifth too high. The moduli are Voigt's averages, an upper bound. Neighbours are counted within 1.32 times the cation's usual distance to its three nearest anions, and their means are over the cations. The mean bond length averages each kind of bond's median. The formation energy is from the elements' crystals and molecules, whose runs had their own cutoff and k-meshes, with no correction. The electrons' responses are plain r²SCAN's. The spectrum is of independent electrons on a finer mesh, with the empty bands raised by HSE06's shift. Tauc's line is fitted where α is 30,000 to 200,000 per cm, and no gap is given where it ends well below the cells' lowest transitions. The index is at 633 nm, from ε∞ in a finite field, with that spectrum's dispersion.", "check_against_measurements": {"summary": "Against measurements on dense films and bulk glasses of oxides and oxynitrides, this method's mean error, and its root-mean-square error in a change, were: density 1% low and 5% (45 cases); Young's modulus 18% low and 21% (29 cases); index 1% high and 3% (34 cases); dielectric constant κ 3% low and 37% (76 cases); Tauc gap 13% low and 23% (31 cases, and 1 with no value). Over amorphous materials of all sorts, they were 1% high and 2% for 50 bond lengths, and 1% high and 13% for 53 coordination numbers. No formation energy or thermal conductivity was compared.", "properties": {"density": {"bar": "met", "least_change_taken_as_resolved": "12%"}, "Young's modulus": {"bar": "missed, with an error in a change of 21% (23% among films), against a bar of 11% and 64% for predicting no change", "least_change_taken_as_resolved": "26%"}, "refractive index": {"bar": "missed, with an error in a change of 4.1% among films, against a bar of 3.5% and 19% for predicting no change", "least_change_taken_as_resolved": "7%"}, "dielectric constant κ": {"bar": "missed, with an error in a change of 37% (45% among films), against a bar of 15% and 90% for predicting no change", "least_change_taken_as_resolved": "57%"}, "Tauc gap": {"bar": "missed, with an error in a change of 23%, against a bar of 9% and 39% for predicting no change", "least_change_taken_as_resolved": "26%"}, "mean bond length": {"bar": "missed, with an error in a change of 2.7% among films, against a bar of 2% and 22% for predicting no change", "least_change_taken_as_resolved": "4%"}, "mean coordination number": {"bar": "missed, with an error in a change of 13% (15% among films), against a bar of 10% and 69% for predicting no change", "least_change_taken_as_resolved": "17%"}}}, "atoms_in_the_cell": {"Ca": 7, "N": 28, "O": 31, "Si": 33}, "density_g_per_cm3": 2.712, "youngs_modulus_gpa": 122.512, "mean_coordination": 4.3, "mean_bond_length_angstrom": 1.866, "formation_energy_ev_per_atom": -2.085, "bulk_modulus_gpa": 77.187, "shear_modulus_gpa": 49.581, "failures": [], "structure_from_the_learned_potential": {"cubic_cell_side_angstrom": 10.859, "positions_angstrom": {"Ca": [[3.041, 9.863, 4.253], [0.721, 4.534, 7.412], [8.104, 0.023, 3.51], [10.735, 3.463, 0.06], [8.33, 9.444, 7.185], [4.379, 1.92, 2.923], [6.091, 1.526, 8.814]], "N": [[7.213, 3.613, 9.217], [9.701, 7.886, 10.389], [5.873, 5.7, 10.653], [8.924, 9.111, 2.017], [5.1, 7.24, 2.081], [9.331, 4.135, 1.991], [4.322, 2.403, 7.55], [7.953, 6.498, 1.575], [7.424, 4.841, 5.859], [2.314, 0.504, 2.536], [4.962, 3.645, 5.098], [9.112, 7.195, 6.67], [3.194, 7.519, 4.208], [4.846, 0.771, 5.158], [9.197, 3.133, 7.125], [8.563, 2.539, 4.378], [0.792, 6.537, 5.579], [0.291, 2.428, 3.081], [9.978, 0.439, 6.535], [10.589, 10.52, 3.741], [2.185, 3.245, 8.765], [0.672, 9.54, 1.151], [9.808, 4.969, 9.188], [0.795, 5.388, 2.963], [9.674, 2.142, 9.347], [2.82, 3.523, 3.581], [8.038, 0.483, 8.333], [9.225, 6.032, 4.098]], "O": [[0.378, 6.989, 8.248], [0.599, 5.994, 0.001], [3.399, 9.258, 1.437], [2.477, 0.183, 10.575], [3.482, 9.487, 8.707], [3.918, 7.41, 10.437], [2.219, 2.858, 6.093], [6.87, 4.796, 3.263], [0.246, 7.944, 3.314], [7.263, 10.124, 5.426], [5.25, 7.467, 8.333], [6.802, 2.27, 6.457], [8.78, 1.633, 1.887], [5.6, 6.449, 4.744], [2.491, 6.79, 1.546], [5.266, 9.114, 4.095], [6.587, 3.269, 1.048], [6.301, 0.998, 2.366], [6.952, 8.2, 0.211], [5.07, 9.399, 6.675], [1.74, 4.063, 1.216], [2.986, 5.262, 5.91], [2.072, 0.628, 7.885], [4.778, 3.214, 10.126], [9.604, 10.553, 10.486], [1.497, 0.497, 5.088], [0.837, 9.53, 9.276], [0.327, 9.034, 6.215], [2.975, 7.685, 6.887], [4.059, 5.239, 8.705], [7.327, 1.034, 10.768]], "Si": [[8.672, 0.814, 9.851], [3.21, 3.856, 5.124], [2.203, 10.396, 9.096], [6.24, 4.018, 10.479], [10.404, 6.462, 9.65], [10.657, 9.343, 10.538], [1.374, 3.753, 2.858], [0.972, 0.904, 3.489], [6.126, 4.9, 4.708], [2.562, 6.799, 5.546], [3.822, 3.639, 8.859], [4.175, 8.479, 7.641], [8.369, 5.287, 2.676], [2.186, 10.356, 1.197], [1.383, 5.693, 1.381], [10.786, 7.512, 6.722], [10.484, 9.249, 2.542], [0.096, 10.528, 5.512], [8.081, 3.157, 5.819], [5.24, 2.19, 6.018], [4.809, 7.521, 3.781], [6.395, 6.835, 1.0], [8.543, 6.085, 5.619], [0.049, 6.489, 3.979], [7.222, 1.791, 1.358], [5.683, 10.157, 5.346], [8.807, 3.686, 8.775], [8.486, 8.0, 0.859], [9.328, 1.442, 7.641], [9.412, 2.783, 2.975], [2.591, 2.132, 7.535], [3.726, 7.702, 1.155], [4.821, 6.423, 9.514]]}}, "structure_relaxed_by_dft": {"cubic_cell_side_angstrom": 10.866, "positions_angstrom": {"Ca": [[3.046, 9.861, 4.272], [0.722, 4.539, 7.386], [8.108, 0.044, 3.532], [10.828, 3.485, 10.853], [8.383, 9.477, 7.17], [4.396, 1.927, 2.945], [6.101, 1.53, 8.82]], "N": [[7.215, 3.612, 9.196], [9.711, 7.881, 10.425], [5.885, 5.707, 10.646], [8.93, 9.125, 2.033], [5.08, 7.224, 2.079], [9.347, 4.137, 1.976], [4.319, 2.405, 7.553], [7.949, 6.509, 1.598], [7.436, 4.833, 5.86], [2.323, 0.506, 2.55], [4.967, 3.648, 5.109], [9.12, 7.228, 6.645], [3.197, 7.526, 4.222], [4.857, 0.772, 5.152], [9.21, 3.129, 7.121], [8.576, 2.536, 4.369], [0.785, 6.536, 5.584], [0.298, 2.432, 3.096], [9.986, 0.428, 6.545], [10.605, 10.53, 3.761], [2.18, 3.254, 8.776], [0.669, 9.564, 1.169], [9.816, 4.972, 9.177], [0.801, 5.392, 2.971], [9.675, 2.148, 9.359], [2.827, 3.511, 3.595], [8.051, 0.492, 8.336], [9.229, 6.025, 4.099]], "O": [[0.369, 6.996, 8.258], [0.599, 5.956, 10.853], [3.41, 9.272, 1.431], [2.47, 0.191, 10.588], [3.462, 9.491, 8.709], [3.909, 7.396, 10.444], [2.205, 2.863, 6.107], [6.878, 4.781, 3.264], [0.232, 7.952, 3.329], [7.258, 10.106, 5.433], [5.24, 7.481, 8.331], [6.813, 2.265, 6.451], [8.794, 1.628, 1.886], [5.633, 6.463, 4.738], [2.439, 6.847, 1.537], [5.27, 9.12, 4.077], [6.611, 3.276, 1.03], [6.312, 1.007, 2.371], [6.95, 8.211, 0.227], [5.01, 9.394, 6.642], [1.771, 4.079, 1.228], [2.976, 5.259, 5.919], [2.059, 0.633, 7.903], [4.79, 3.216, 10.126], [9.598, 10.55, 10.504], [1.517, 0.499, 5.103], [0.828, 9.533, 9.296], [0.358, 9.04, 6.233], [2.945, 7.67, 6.909], [4.063, 5.244, 8.702], [7.329, 1.038, 10.77]], "Si": [[8.683, 0.812, 9.86], [3.213, 3.851, 5.139], [2.19, 10.404, 9.111], [6.257, 4.026, 10.47], [10.403, 6.462, 9.659], [10.658, 9.346, 10.565], [1.385, 3.757, 2.866], [0.985, 0.911, 3.503], [6.137, 4.898, 4.714], [2.555, 6.799, 5.553], [3.821, 3.643, 8.868], [4.149, 8.48, 7.643], [8.379, 5.279, 2.677], [2.192, 10.366, 1.208], [1.375, 5.704, 1.386], [10.795, 7.516, 6.727], [10.491, 9.263, 2.558], [0.114, 10.535, 5.529], [8.094, 3.156, 5.815], [5.247, 2.187, 6.025], [4.811, 7.522, 3.781], [6.393, 6.834, 1.004], [8.529, 6.1, 5.618], [0.04, 6.49, 3.986], [7.236, 1.796, 1.352], [5.674, 10.153, 5.342], [8.815, 3.683, 8.773], [8.484, 8.012, 0.883], [9.343, 1.447, 7.646], [9.432, 2.787, 2.962], [2.587, 2.136, 7.55], [3.717, 7.708, 1.153], [4.825, 6.427, 9.513]]}}, "run_times": ["melt and quench on the learned potential PET-MAD-S 1.6 (with VASP's single points, to correct its pressure), 6 runs (99 to 102 atoms): 4,799 to 7,822 s each on 4 vCPUs (AMD EPYC).", "r²SCAN+rVV10 relaxation in VASP, 6 runs (99 to 102 atoms): 370 to 871 s each on 16 vCPUs (AMD EPYC, Intel Xeon).", "r²SCAN response to a field in VASP, 4 runs (99 to 102 atoms): 1,213 to 2,561 s each on 16 vCPUs (AMD EPYC).", "r²SCAN+rVV10 force constants in VASP, 4 runs (99 to 102 atoms): 611 to 933 s each on 16 vCPUs (AMD EPYC).", "r²SCAN+rVV10 elastic constants in VASP, 6 runs (99 to 102 atoms): 631 to 1,368 s each on 16 vCPUs (AMD EPYC, Intel Xeon).", "HSE06 levels in VASP, 4 runs (99 to 102 atoms): 121 to 175 s each on 16 vCPUs (AMD EPYC).", "r²SCAN optical spectrum in VASP, 4 runs (99 to 102 atoms): 532 to 780 s each on 16 vCPUs (AMD EPYC)."]}